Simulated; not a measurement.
{"formula": "TiCoRhSn", "space_group": "F-43m", "property": "magnetic ground state among collinear orders", "method": {"name": "r²SCAN", "program": "dft", "known_error": "On metals of V to Ni other than oxides and halides in our tests, it told rightly whether a magnet has a net moment or is an antiferromagnet in 82 of 96, made strong magnets' net moments 14% too large on average, and gave moments to 13 of 22 that have no magnetic order. Its competing phases and elements may have used any of our builds. Put on one zero, their energies agreed within 0.13 meV per atom in nine of ten, but about one magnetic run in fifty ended in another state."}, "notes": ["The moments are spins alone, and a site's is that within a sphere whose radius is about 0.4 of its atom's shortest bond.", "The values with spin–orbit coupling rest on a further run, with no atom moved and the spins started along c. All the others leave it out.", "The polarisation is averaged over about 0.1 eV.", "r²SCAN puts the magnetic metals Cr, Fe and Co too low in energy beside many of their compounds, so one that has been made can seem unstable, most of all where that element is among its competing phases.", "r²SCAN can give a metal moments that are too large, or that the real one lacks, and can choose the wrong order."], "caution": "Some of these results are doubtful; see the notes after them.", "values": {"magnetic_order": "ferromagnetic", "kind_of_order_is_decided_in_this_method": true, "net_moment_μB_per_formula_unit": 2.0, "magnetisation_T": 0.39, "site_moments_μB": {"Ti": 0.09, "Co": 1.65, "Rh": 0.32}, "spin_polarisation_at_fermi_level_percent": 100, "whole_band_gap_of_the_insulating_spin_eV": 0.68, "with_spin_orbit": {"sizes_of_spin_moments_μB": {"Co": 1.65, "Rh": 0.32}, "net_spin_moment_μB_per_formula_unit": 2.0}, "without_it_on_the_same_k_points": {"sizes_of_spin_moments_μB": {"Co": 1.65, "Rh": 0.32}, "net_spin_moment_μB_per_formula_unit": 2.0}, "list_of_orders": [{"order": "parallel spins", "energy_meV_per_magnetic_atom": 0}, {"order": "spins opposed in 1/4 of the Co–Co pairs at 4.40 Å and half at 6.22 Å", "energy_meV_per_magnetic_atom": 16.5}, {"order": "spins opposed in half of the Co–Co pairs at 4.40 Å and all at 6.22 Å", "energy_meV_per_magnetic_atom": 25}, {"order": "spins opposed in 2/3 of the Co–Co pairs at 4.40 Å and 1/3 at 6.22 Å", "energy_meV_per_magnetic_atom": 28}]}, "structure": {"cell": {"a": 6.216}, "sites": [["Ti", "4a", 0, 0, 0], ["Co", "4c", 0.25, 0.25, 0.25], ["Rh", "4d", 0.75, 0.75, 0.75], ["Sn", "4b", 0.5, 0.5, 0.5]], "relaxed_in": "r²SCAN", "starting_structure": "a calculated one from the Open Quantum Materials Database"}, "ground_state": {"method": "r²SCAN", "program": "dft", "energy_above_hull_meV_per_atom": 4}, "notes_on_the_results": {"notes": ["By their coarse meshes of k-points, the list's energies can be several meV off.", "This is the lowest state found from seven collinear starts. The list's distances and energies, per Co, are from rougher runs with fewer k-points, on the structure relaxed from parallel spins. With the two compared states relaxed and with the full k-points, the best other state of short period (spins opposed in half of the pairs at 4.40 Å and all at 6.22 Å) lies 25 meV per Co higher. An order that turns over less often, as with two layers up and two down, or unevenly, as with one spin in four, lies closer to parallel spins, at +16.3 meV per Co with the full k-points, but isn't counted as the best other state. The list leaves out further states, from +31 up.", "It is a half-metal, with its gap in the minority spin."]}}